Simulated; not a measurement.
{"formula": "LaPt2Al3", "space_group": "C2/m", "property": "Bader charges", "method": {"name": "r²SCAN, with Bader's analysis of the density", "program": "our DFT code", "known_error": "In our tests on over 100 crystals, our DFT code's and VASP's mean charges of an element differed by 0.01 e in the median, and by about 0.3 e at most, in perchlorates, where our DFT code's match a calculation with all the electrons."}, "notes": ["Sites are numbered by element in the order of the structure's list, and are given only where an element's atoms differ by 0.05 e or more.", "A Bader charge is not an oxidation state: in a salt it's usually smaller, and in an alloy it also counts how the atoms share the space.", "Our own script averages the atoms' charges, and gives any maximum of the density on a bond between two like atoms of a non-metal or metalloid to those atoms.", "Electrons between the atoms, as in an electride, count as an atom's unless the density has a maximum there.", "The values leave out spin–orbit coupling."], "caution": "The crystal's structure or ground state is in some doubt; see the notes after the results.", "structure": {"cell": {"a": 16.635, "b": 4.224, "c": 10.184, "beta": 107.74}, "sites": [["La", "2a", 0, 0, 0], ["La", "4i", 0.1568, 0, 0.7073], ["Pt", "4i", 0.1969, 0, 0.1278], ["Pt", "4i", 0.3605, 0, 0.5512], ["Pt", "4i", 0.4776, 0, 0.2238], ["Al", "2d", 0, 0.5, 0.5], ["Al", "4i", 0.0449, 0, 0.3602], ["Al", "4i", 0.2152, 0, 0.3934], ["Al", "4i", 0.326, 0, 0.033], ["Al", "4i", 0.3671, 0, 0.7949]], "relaxed_in": "r²SCAN", "starting_structure": "a calculated one from the Alexandria database"}, "values": {"mean_charges_e": {"La": 1.59, "Pt": -3.28, "Al": 1.66}, "charges_of_unlike_sites_e": {"Pt1": -3.39, "Pt2": -3.75, "Pt3": -2.71, "Al1": 1.43, "Al2": 1.5, "Al3": 1.9, "Al4": 1.64, "Al5": 1.72}, "mean_basin_volumes_Å3": {"La": 21.3, "Pt": 33.5, "Al": 8.4}}, "ground_state": {"method": "r²SCAN", "program": "our DFT code", "energy_above_hull_meV_per_atom": 20, "magnetic_order": "none"}, "notes_on_the_results": {"notes": ["The remaining notes are on the crystal's structure and ground state.", "Only estimates put some other structures of this formula higher, so one may still be lower. They rest partly on a stored DFT result in our DFT code's r²SCAN+rVV10, shifted by a fit to the scale of our DFT code's r²SCAN, and partly on a structure that a learned potential relaxed, and DFT didn't."]}, "run_times": {"this_property": ["Our DFT code, r²SCAN single point with Bader charges (18 atoms, 288 k-points): 29 s on 16 vCPUs (AMD EPYC)."]}}